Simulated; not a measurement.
{"formula": "YMgAlS4", "space_group": "Imma", "property": "relaxed structure and formation energy", "method": {"name": "r²SCAN", "program": "dft", "known_error": "On compounds other than oxides and halides in our tests, it missed measured formation enthalpies by 0.06 eV per atom and volumes by 1.6% on average. Its competing phases and elements may have used any of our builds. Put on one zero, their energies agreed within 0.13 meV per atom in nine of ten, but about one magnetic run in fifty ended in another state."}, "notes": ["A learned potential took the relaxation's first steps, and DFT finished it. No distortion of lower symmetry was looked for, except any that an order of spins or orbitals brings, so the crystal may be unstable against one.", "The hull is built from a list of measured and predicted phases of these elements, in the same method. Most of those were relaxed by a learned potential and then loosely by DFT, which in a few left the potential's cell as it was.", "In our tests the cohesive energies of 22 transition metals missed by 0.4 eV per atom on average, and a compound carries its elements' errors in proportion.", "A label such as S1 counts that element's sites, in the structure's order.", "Our list of phases has no other structure of this formula, so none was compared.", "The gap in r²SCAN is typically 20 to 30% too narrow, by our tests."], "structure": {"cell": {"a": 7.511, "b": 7.547, "c": 10.607}, "sites": [["Y", "4a", 0, 0, 0], ["Mg", "4c", 0.25, 0.25, 0.25], ["Al", "4e", 0, 0.25, 0.6297], ["S", "8h", 0, 0.0063, 0.2549], ["S", "8i", 0.2427, 0.25, 0.4975]], "relaxed_in": "r²SCAN", "before_relaxation": {"source": "a calculated one from the Alexandria database", "space_group": "Imma", "cell": {"a": 7.552, "b": 7.574, "c": 10.664}, "sites": [["Y", "4a", 0, 0, 0], ["Mg", "4c", 0.25, 0.25, 0.25], ["Al", "4e", 0, 0.25, 0.6302], ["S", "8h", 0, 0.0071, 0.2547], ["S", "8i", 0.2428, 0.25, 0.4978]]}}, "values": {"formation_energy_eV_per_atom": -1.738, "energy_above_hull_meV_per_atom": 63, "cohesive_energy_eV_per_atom": 4.77, "band_gap_eV": 1.64, "gap_is_direct": true, "least_direct_gap_eV": 1.64, "density_g_per_cm3": 2.97, "volume_Å3_per_atom": 21.47, "magnetic_order": "none", "dimensions_of_bonding": 3, "is_polar": false, "nearest_neighbours_Å": {"Al–S": 2.29, "Mg–S": 2.63, "Y–S": 2.7}, "neighbours": {"Y": "6 S at 2.70 Å [YS₆ octahedron]", "Mg": "6 S at 2.63 Å [MgS₆ octahedron]", "Al": "4 S (2 at 2.29 and 2 at 2.30 Å) [AlS₄ tetrahedron, angles 105 to 115°]", "S1": "1 Al at 2.29 Å, 2 Mg at 2.63 Å and 1 Y at 2.70 Å", "S2": "1 Al at 2.30 Å, 1 Mg at 2.63 Å and 2 Y at 2.70 Å"}, "shortest_distances_of_other_pairs_Å": {"Mg–Mg": 3.76, "Y–Mg": 3.76, "Y–Y": 3.77}, "lowest_mixture_of_other_formulas": [{"formula": "Y3AlS6", "space_group": "Cmc2_1", "share_of_atoms": 0.476, "formation_energy_eV_per_atom": -2.131, "structure_is_by_analogy": true}, {"formula": "MgAl2S4", "space_group": "Pnma", "share_of_atoms": 0.333, "formation_energy_eV_per_atom": -1.401, "structure_is_from": "the Materials Project"}, {"formula": "MgS", "space_group": "Fm-3m", "share_of_atoms": 0.191, "formation_energy_eV_per_atom": -1.677, "structure_is_from": "the Materials Project"}], "energy_above_that_mixture_meV_per_atom": 63}, "notes_on_the_results": {"notes": ["Through its 6 S, Y shares edges with 2 Y and 4 Mg, and corners with 6 Al. Through its 6 S, Mg shares edges with 4 Y and 2 Mg, and corners with 6 Al. Through its 4 S, Al shares corners with 6 Y and 6 Mg.", "The formation energy is relative to hcp Y (ferromagnetic in r²SCAN, unlike the real metal; the moments lower that metal by about 40 meV per Y atom), hcp Mg, fcc Al and orthorhombic S₈.", "No moments survive from a start with parallel spins.", "The band gap is direct, at Γ."]}, "run_times": {"relaxation_and_ground_state": ["The learned potential PET-MAD, first guess at the structure, which DFT may not use (14 atoms): 15 s on 4 vCPUs (AMD EPYC).", "r²SCAN single point, 2 runs (14 atoms): 8 s (3×3×3 k-mesh, spin-polarised) and 10 s (5×5×5 k-mesh) on 4 vCPUs (AMD EPYC).", "r²SCAN relaxation (14 atoms, 3×3×3 k-mesh, 5 steps): 11 s on 4 vCPUs (AMD EPYC).", "r²SCAN single point with band energies (14 atoms, 3×3×3 k-mesh, bands at 54 k-points): 8 s on 16 vCPUs (AMD EPYC).", "r²SCAN single point with band energies (14 atoms, 3×3×3 k-mesh, bands at 4 k-points): 7 s on 4 vCPUs (AMD EPYC).", "Together these used 5.5 vCPU-minutes."]}}